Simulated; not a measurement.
{"formula": "InUCl5", "space_group": "C2/c", "property": "electric field gradients and quadrupole couplings", "method": {"name": "r²SCAN+U (U = 1 eV on uranium)", "program": "dft", "known_error": "In our tests on 74 crystals, none a known magnet or with a U, 83 quadrupole couplings lay typically 10% from the measured ones, but small ones can be far off, and in four salts with nearly degenerate d orbitals Fe's Mössbauer splittings were mostly 1.6 to 3 times too large."}, "notes": ["The gradients are for atoms at rest. Vzz is the tensor's principal value of largest size. A coupling is the size of eQVzz/h, for the isotope's tabulated quadrupole moment Q (Stone, IAEA, INDC(NDS)-0833, 2021). A site's number counts its element's sites in the structure's order.", "Spin–orbit coupling is left out, which can move the gradients at and beside In and U. In our tests it moved some heavy elements' by next to nothing, and Bi's in Bi₂Se₃ by over half.", "The gradients are those of the magnetic state, whose order, uneven filling of the orbitals or slight distortion can give a site a gradient or an asymmetry that the structure's symmetry forbids. Where it makes a site's atoms differ, the largest is given. An NQR line leaves out the hyperfine field of that order, which would split it.", "The remaining notes are on the crystal's structure and ground state.", "The ground state's moments on uranium are the spins alone, without the orbital moments that spin–orbit coupling brings. The real moments on uranium, and their order, may be quite different, or they may vanish.", "In our tests on UO₂, CeO₂ and CeF₃, the gap in r²SCAN+U was about 1 to 3 eV too narrow (against the measured gaps in Chen and Kaltsoyannis, J. Phys. Chem. C 126, 11426, 2022; Lukens et al., Chemical Science, 2023; and Itoh et al., Journal of Luminescence, 2009).", "With spin–orbit coupling a gap in r²SCAN+U is usually too narrow, so it needn't be nearer the real one than the gap without.", "r²SCAN+U can choose the wrong magnetic order, or give one to a crystal that really has none."], "caution": "The crystal's structure or ground state is in some doubt; see the notes after the results.", "structure": {"cell": {"a": 11.321, "b": 8.924, "c": 10.492, "beta": 108.95}, "sites": [["In", "4e", 0, 0.4801, 0.25], ["U", "4a", 0, 0, 0], ["Cl", "4e", 0, 0.0894, 0.25], ["Cl", "8f", 0.0571, 0.2778, 0.5746], ["Cl", "8f", 0.2335, 0.0652, 0.0669]], "relaxed_in": "r²SCAN+U (U = 1 eV on uranium)", "starting_structure": "a calculated one from the Alexandria database"}, "values": {"sites": {"In": {"Vzz_1e21_V_per_m2": 2.04, "asymmetry": 0.01, "isotope": "115In", "quadrupole_coupling_size_MHz": 38.1, "highest_NQR_line_MHz": 6.34}, "U": {"Vzz_1e21_V_per_m2": null}, "Cl1": {"Vzz_1e21_V_per_m2": 7.58, "asymmetry": 0.47, "Vzz_axis": "along c", "isotope": "35Cl", "quadrupole_coupling_size_MHz": 15.0, "highest_NQR_line_MHz": 7.75}, "Cl2": {"Vzz_1e21_V_per_m2": 5.58, "asymmetry": 0.73, "Vzz_axis": "at 16° to its shortest bond (to U)", "isotope": "35Cl", "quadrupole_coupling_size_MHz": 11.0, "highest_NQR_line_MHz": 5.98}, "Cl3": {"Vzz_1e21_V_per_m2": 5.42, "asymmetry": 0.34, "Vzz_axis": "at 13° to its shortest bond (to U)", "isotope": "35Cl", "quadrupole_coupling_size_MHz": 10.7, "highest_NQR_line_MHz": 5.46}}}, "ground_state": {"method": "r²SCAN+U", "program": "dft", "energy_above_hull_meV_per_atom": 101, "magnetic_order": "antiferromagnetic", "kind_of_order_is_decided_in_this_method": false}, "notes_on_the_results": {"notes": ["In 10²¹ V/m², Vzz comes out as +17.0 (asymmetry 0.51) at U. That isn't given as a value, since the f shell may be partly filled, and this calculation can't be relied on for which of its orbitals are filled.", "By Löwdin's projections, Cl1's p orbital along the axis of Vzz holds 1.69 electrons, and the two across it 1.84 each on average; Cl2's p orbital along the axis of Vzz holds 1.70 electrons, and the two across it 1.83 each on average; Cl3's p orbital along the axis of Vzz holds 1.69 electrons, and the two across it 1.83 each on average. These counts move charge from anions to cations, so they compare only between sites with like neighbours, and to about 0.03 electron. In our tests an imbalance of under 0.2 electron followed the gradient poorly.", "The remaining notes are on the crystal's structure and ground state.", "The magnetic order is undecided, since the lowest states are too close to rank with confidence.", "The gap depends on the order: in r²SCAN+U and on the same k-points, another state, with a net moment of 2.0 μB per formula unit, has a gap that is 0.15 eV narrower.", "The electrons with a U may settle in several states, and this is the lowest that a search found in this cell."]}, "run_times": {"this_property": ["r²SCAN+U single point with electric field gradients (14 atoms, 75 k-points, spin-polarised): 44 s on 16 vCPUs (AMD EPYC).", "r²SCAN+U single point (14 atoms, 75 k-points, spin-polarised): 97 s on 16 vCPUs (Intel Xeon).", "Together these used 38 vCPU-minutes."]}}